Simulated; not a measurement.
{"formula": "Y3Ni2B2N3", "space_group": "I4/mmm", "property": "plasma frequency and Fermi velocity", "method": {"name": "r²SCAN", "program": "The DFT code and BoltzTraP2 26.3.1", "known_error": "In our tests on 28 metals, its plasma frequencies missed the measured ones by 13% in the median and were mostly too high, most of all in the magnets Fe and FeSn, at 1.7 and 2.6 times the measured."}, "notes": ["BoltzTraP2 interpolated the bands from 456 irreducible k-points. The sums over the Fermi surface are at 300 K, without spin–orbit coupling. The plasma frequency is Drude's, unscreened. All electrons are taken to have one mean free path λ, which isn't calculated. Correlations that make electrons heavier are left out."], "structure": {"cell": {"a": 3.461, "c": 20.078}, "sites": [["Y", "2a", 0, 0, 0], ["Y", "4e", 0, 0, 0.3764], ["Ni", "4d", 0, 0.5, 0.25], ["B", "4e", 0, 0, 0.1895], ["N", "2b", 0, 0, 0.5], ["N", "4e", 0, 0, 0.1167]], "relaxed_in": "r²SCAN", "starting_structure": "a calculated one from the Alexandria database"}, "values": {"plasma_frequency_eV": 3.53, "rms_fermi_velocity_1e5_m_per_s": 4.67, "resistivity_times_mean_free_path_1e-16_ohm_m2": 19.2, "lowest_plasma_frequency_eV": 2.42, "highest_plasma_frequency_eV": 3.96, "resistivity_times_mean_free_path_along_best_axis_1e-16_ohm_m2": 15.1, "resistivity_times_mean_free_path_along_worst_axis_1e-16_ohm_m2": 42.3}, "ground_state": {"method": "r²SCAN", "program": "dft", "energy_above_hull_meV_per_atom": 0, "magnetic_order": "none"}, "notes_on_the_results": {"notes": ["The plasma frequency is 3.96 eV in the ab plane and 2.42 along c, with a root mean square of 3.53. On their own k-mesh, these sums have 0.26 states per eV and atom at the Fermi level.", "The resistivity times λ is 15.1 × 10⁻¹⁶ Ω m² in the ab plane and 42.3 along c, with a harmonic mean of 19.2."]}, "run_times": {"this_property": ["r²SCAN single point with band energies (10 atoms, 400 k-points, bands at 72 k-points): 16 s on 4 vCPUs (AMD EPYC).", "r²SCAN single point with band energies, 4 runs (10 atoms, 400 k-points): from 9 s (bands at 198 k-points) to 13 s (bands at 320 k-points) on 16 vCPUs (AMD EPYC), summing to 45 s.", "BoltzTraP2, band interpolation and Boltzmann transport, 3 runs (10 atoms, 5 bands): from 4 s (72 irreducible k-points) to 5 s (456 irreducible k-points) on 4 vCPUs (Intel Xeon), summing to 14 s.", "Together these used 14 vCPU-minutes."]}}